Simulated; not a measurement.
{"material": "amorphous Sc₀.₉Sr₀.₁O₁.₄₅ on Si", "family": "amorphous insulators on silicon, germanium and other cubic channels", "design": {"channel": "Si", "host": "Sc", "guest": "Sr", "share": 0.1, "nitrogen": 0}, "what": "one cell of amorphous Sc₀.₉Sr₀.₁O₁.₄₅", "formula": "Sc38Sr4O61", "method": "Quenched from the melt with the learned potential PET-MAD, which also gave the vibrations, and relaxed with its cell in r²SCAN (our DFT code). The gap with vibrations is from one snapshot, so its difference from the gap at rest is noisy. A gap is at Γ. It passes over one filled level for every 20 anions, and up to as many empty ones that are spread over fewer than ten atoms. Our DFT code is version 0.2.0, and VASP is version 6.6.1, in our patched build r10. PET-MAD gives forces in two ways, as the gradient of its energy and by a quicker direct prediction, which needn't agree with it. This cell was quenched with the gradient, and the glasses in the method's own check against measurements with the direct forces. The optical permittivity is from r²SCAN in VASP.", "check_against_measurements": {"summary": "This method failed its check, against internal photoemission from one group on 12 channels and photoemission from seven groups on silicon. Between channels, a change in the insulator's conduction edge over the channel's valence edge was 0.68 eV off (root mean square), where 0.5 was allowed and predicting no change gives 0.70. A change of insulator was 0.69 eV off for electrons, against 0.64, and 0.87 for holes, against 0.92. Without silica, both were about twice as far off as predicting no change. Against internal photoemission, the conduction edges of insulators other than silica lay 0.5 eV too low on silicon, on average, and 0.5 eV too high on germanium. Barriers for holes were 0.7 eV too high on average, and Al₂O₃'s and HfO₂'s on silicon 0.9 to 2.3 eV too high. Nine of the alloy channels weren't compared, SiGe among them. The channel's gap, which the barrier for electrons subtracts, is unchecked, as are the density, the permittivity and the bonds.", "properties": {}}, "caveats": ["By our own rule, a cell is partly crystallised if its cations' strongest Bragg peak is over half a perfect crystal's. Glassy ones have 0.15 to 0.4 of it, and some lie between.", "The hybrid's gaps of these glasses can miss those of real films by about 2 eV either way. Silica's is 9.9 eV against a measured 8.9 (Afanas'ev and Stesmans, 2000)."], "quench_ps": 13.8, "partly_crystallised": false, "density_g_cm3": 3.623, "optical_permittivity_zz": 3.918, "gap_ev": {"r2scan": 4.235, "hse06": 5.472, "dielectric_dependent_pbe0": 6.29, "dielectric_dependent_pbe0_with_vibrations": 6.018}, "cations": {"Sc": {"anions_around": 5.447, "median_bond_angstrom": 2.08}, "Sr": {"anions_around": 6.25, "median_bond_angstrom": 2.579}}, "largest_force_left_ev_angstrom": 0.044, "structure_from_learned_potential": {"lattice_angstrom": [[11.174, 0.0, 0.0], [0.0, 11.174, 0.0], [0.0, 0.0, 11.174]], "sites_fractional": [["O", 0.9086, 0.2558, 0.6886], ["O", 0.0798, 0.4402, 0.4189], ["O", 0.1472, 0.6812, 0.3219], ["Sc", 0.1215, 0.0604, 0.2035], ["O", 0.6401, 0.3456, 0.1056], ["O", 0.9593, 0.7954, 0.0651], ["Sc", 0.0907, 0.5232, 0.7993], ["O", 0.4197, 0.1812, 0.0398], ["O", 0.0335, 0.2038, 0.2744], ["Sc", 0.1942, 0.1164, 0.5765], ["O", 0.1679, 0.3956, 0.1961], ["O", 0.5072, 0.6763, 0.8866], ["Sc", 0.4638, 0.9222, 0.4827], ["Sc", 0.6745, 0.4035, 0.5235], ["O", 0.3911, 0.9549, 0.9277], ["Sc", 0.049, 0.2268, 0.8215], ["O", 0.5943, 0.5311, 0.4191], ["Sc", 0.6965, 0.8606, 0.6261], ["O", 0.2798, 0.9594, 0.5324], ["Sc", 0.8, 0.9174, 0.143], ["Sc", 0.2214, 0.8349, 0.4072], ["Sc", 0.9935, 0.3753, 0.5759], ["Sc", 0.4645, 0.6274, 0.5193], ["O", 0.5177, 0.782, 0.6182], ["O", 0.1721, 0.9897, 0.0405], ["Sc", 0.2425, 0.8462, 0.9459], ["O", 0.653, 0.4288, 0.8806], ["O", 0.8909, 0.5988, 0.2629], ["Sr", 0.5057, 0.9981, 0.12], ["O", 0.6726, 0.1873, 0.8648], ["Sc", 0.6578, 0.0742, 0.3878], ["O", 0.6049, 0.2684, 0.3815], ["Sc", 0.3081, 0.1203, 0.9043], ["O", 0.4805, 0.0329, 0.3271], ["Sc", 0.7683, 0.0382, 0.833], ["O", 0.3935, 0.7709, 0.3975], ["O", 0.2963, 0.8202, 0.7663], ["Sc", 0.1515, 0.8805, 0.6842], ["Sc", 0.4265, 0.1967, 0.3826], ["O", 0.2949, 0.2455, 0.4948], ["Sc", 0.6242, 0.5758, 0.7758], ["Sc", 0.316, 0.5665, 0.9388], ["Sc", 0.9467, 0.8924, 0.4499], ["Sc", 0.5545, 0.1411, 0.706], ["O", 0.7512, 0.6114, 0.0086], ["Sc", 0.1422, 0.5964, 0.488], ["O", 0.7696, 0.4911, 0.6697], ["O", 0.8038, 0.9124, 0.9525], ["Sc", 0.469, 0.8351, 0.7935], ["Sc", 0.5697, 0.4126, 0.2597], ["Sc", 0.5324, 0.3022, 0.9558], ["Sc", 0.9997, 0.7337, 0.2249], ["O", 0.4253, 0.2223, 0.802], ["O", 0.6432, 0.8209, 0.1363], ["O", 0.0226, 0.5506, 0.6167], ["O", 0.8452, 0.0794, 0.4072], ["O", 0.6457, 0.9046, 0.4545], ["O", 0.1384, 0.5111, 0.9742], ["O", 0.1639, 0.2439, 0.9799], ["O", 0.9418, 0.0445, 0.1314], ["O", 0.7971, 0.0086, 0.6568], ["O", 0.2668, 0.1632, 0.2567], ["O", 0.7104, 0.064, 0.2087], ["O", 0.842, 0.3833, 0.4496], ["O", 0.31, 0.5469, 0.4937], ["O", 0.7362, 0.7268, 0.7603], ["Sc", 0.8532, 0.7332, 0.9247], ["O", 0.8402, 0.7714, 0.5374], ["O", 0.4039, 0.3579, 0.2718], ["Sc", 0.5875, 0.6752, 0.0542], ["Sr", 0.3371, 0.3908, 0.6648], ["O", 0.1116, 0.7741, 0.5384], ["O", 0.9557, 0.6437, 0.8186], ["Sr", 0.3219, 0.5832, 0.2396], ["O", 0.0619, 0.2197, 0.5088], ["O", 0.0951, 0.9235, 0.3177], ["O", 0.1182, 0.3601, 0.7201], ["O", 0.5425, 0.5811, 0.1902], ["O", 0.5217, 0.5137, 0.6486], ["O", 0.5957, 0.9654, 0.7619], ["O", 0.0375, 0.9962, 0.5779], ["Sc", 0.059, 0.3753, 0.0523], ["Sc", 0.3105, 0.2992, 0.1244], ["O", 0.8901, 0.3535, 0.1572], ["O", 0.9166, 0.3678, 0.9141], ["Sr", 0.6995, 0.7098, 0.3341], ["O", 0.8707, 0.8398, 0.2931], ["Sc", 0.8724, 0.641, 0.6607], ["O", 0.397, 0.4209, 0.0071], ["Sc", 0.0002, 0.9652, 0.9696], ["Sc", 0.7772, 0.4313, 0.0276], ["Sc", 0.9352, 0.4405, 0.3106], ["Sc", 0.8658, 0.1703, 0.2315], ["O", 0.9375, 0.0952, 0.8674], ["O", 0.0809, 0.8634, 0.8471], ["O", 0.2599, 0.5618, 0.7745], ["O", 0.5059, 0.097, 0.5406], ["Sc", 0.9089, 0.1212, 0.5694], ["O", 0.1877, 0.106, 0.7568], ["O", 0.3019, 0.7101, 0.0457], ["Sc", 0.1666, 0.2893, 0.3587], ["Sc", 0.7677, 0.3269, 0.7762], ["O", 0.6582, 0.2723, 0.6415]]}, "structure_after_r2scan": {"lattice_angstrom": [[11.075, 0.092, -0.045], [0.092, 11.223, 0.071], [-0.045, 0.071, 11.192]], "sites_fractional": [["O", 0.9089, 0.2575, 0.6887], ["O", 0.0817, 0.4403, 0.4201], ["O", 0.1503, 0.6829, 0.3231], ["Sc", 0.1186, 0.0614, 0.2025], ["O", 0.6414, 0.34, 0.1053], ["O", 0.9583, 0.7944, 0.0676], ["Sc", 0.0929, 0.5218, 0.7981], ["O", 0.4202, 0.1786, 0.04], ["O", 0.0289, 0.2036, 0.2752], ["Sc", 0.1953, 0.1151, 0.5788], ["O", 0.1642, 0.3943, 0.1966], ["O", 0.5066, 0.6741, 0.8845], ["Sc", 0.4633, 0.9229, 0.481], ["Sc", 0.6736, 0.4087, 0.5256], ["O", 0.3933, 0.9536, 0.9269], ["Sc", 0.0487, 0.2263, 0.824], ["O", 0.59, 0.5326, 0.4172], ["Sc", 0.6967, 0.8633, 0.6265], ["O", 0.2798, 0.9582, 0.5332], ["Sc", 0.7975, 0.9188, 0.1413], ["Sc", 0.2209, 0.8347, 0.4086], ["Sc", 0.9944, 0.3768, 0.5766], ["Sc", 0.4642, 0.63, 0.5193], ["O", 0.5188, 0.7845, 0.6176], ["O", 0.1731, 0.9856, 0.0438], ["Sc", 0.2458, 0.8455, 0.9465], ["O", 0.6503, 0.4268, 0.8801], ["O", 0.8932, 0.6034, 0.269], ["Sr", 0.5012, 0.9949, 0.1234], ["O", 0.6738, 0.187, 0.8633], ["Sc", 0.658, 0.0735, 0.3895], ["O", 0.6068, 0.2673, 0.3818], ["Sc", 0.3098, 0.119, 0.9036], ["O", 0.4793, 0.0338, 0.3275], ["Sc", 0.7691, 0.0376, 0.8313], ["O", 0.396, 0.7728, 0.3964], ["O", 0.2975, 0.82, 0.7679], ["Sc", 0.1492, 0.8781, 0.6851], ["Sc", 0.4266, 0.1975, 0.3817], ["O", 0.2951, 0.244, 0.4948], ["Sc", 0.6255, 0.5761, 0.7769], ["Sc", 0.3191, 0.5651, 0.9369], ["Sc", 0.9417, 0.9005, 0.448], ["Sc", 0.5564, 0.1413, 0.704], ["O", 0.7491, 0.6102, 0.0056], ["Sc", 0.1414, 0.5974, 0.4874], ["O", 0.771, 0.4922, 0.6712], ["O", 0.8045, 0.912, 0.9517], ["Sc", 0.4713, 0.8355, 0.7932], ["Sc", 0.5717, 0.409, 0.259], ["Sc", 0.5333, 0.2976, 0.9563], ["Sc", 1.0, 0.7385, 0.2295], ["O", 0.4255, 0.2203, 0.8012], ["O", 0.6429, 0.8198, 0.1355], ["O", 0.0227, 0.5506, 0.6167], ["O", 0.8468, 0.0785, 0.4064], ["O", 0.6473, 0.904, 0.4532], ["O", 0.1407, 0.5087, 0.9728], ["O", 0.1638, 0.2421, 0.9829], ["O", 0.94, 0.047, 0.1293], ["O", 0.7923, 0.0153, 0.6528], ["O", 0.2653, 0.1633, 0.2566], ["O", 0.7081, 0.0636, 0.2088], ["O", 0.8418, 0.3871, 0.4507], ["O", 0.311, 0.5482, 0.4937], ["O", 0.7361, 0.7281, 0.7611], ["Sc", 0.853, 0.7322, 0.9253], ["O", 0.8437, 0.7767, 0.5409], ["O", 0.4045, 0.3564, 0.2687], ["Sc", 0.5845, 0.6764, 0.0538], ["Sr", 0.3398, 0.39, 0.6629], ["O", 0.1134, 0.7734, 0.5398], ["O", 0.9575, 0.6444, 0.8193], ["Sr", 0.3222, 0.5796, 0.2404], ["O", 0.0612, 0.2202, 0.5093], ["O", 0.092, 0.9233, 0.3172], ["O", 0.1195, 0.3586, 0.7215], ["O", 0.5447, 0.577, 0.1866], ["O", 0.5243, 0.515, 0.648], ["O", 0.5973, 0.9653, 0.7627], ["O", 0.0371, 0.9978, 0.5788], ["Sc", 0.0572, 0.3757, 0.0517], ["Sc", 0.3089, 0.2968, 0.1226], ["O", 0.8883, 0.3584, 0.1574], ["O", 0.916, 0.3651, 0.9139], ["Sr", 0.6973, 0.7111, 0.3335], ["O", 0.8669, 0.8433, 0.2936], ["Sc", 0.8728, 0.6429, 0.6619], ["O", 0.3968, 0.4167, 0.0051], ["Sc", 0.0005, 0.9622, 0.9712], ["Sc", 0.7744, 0.4307, 0.0257], ["Sc", 0.9355, 0.4424, 0.3105], ["Sc", 0.861, 0.172, 0.2279], ["O", 0.9391, 0.0927, 0.8654], ["O", 0.0818, 0.8615, 0.8497], ["O", 0.2618, 0.5604, 0.7726], ["O", 0.5099, 0.0952, 0.539], ["Sc", 0.9083, 0.1255, 0.569], ["O", 0.1878, 0.1051, 0.7586], ["O", 0.3087, 0.7072, 0.0456], ["Sc", 0.1639, 0.2868, 0.3585], ["Sc", 0.7666, 0.3267, 0.7761], ["O", 0.6544, 0.2766, 0.642]]}, "run_times": ["r²SCAN and HSE06 on the channel's crystal in our DFT code (8 atoms): 26 s on 16 vCPUs (Intel Xeon).", "melt and quench of the insulator on the channel with PET-MAD, 10 runs (224 atoms): 611 to 2,261 s each on 16 vCPUs (AMD EPYC, Intel Xeon).", "r²SCAN relaxation of the stack in our DFT code, 10 runs (224 atoms): 129 to 383 s each on 16 vCPUs (AMD EPYC, Intel Xeon).", "melt, quench and vibrations of the glass with PET-MAD, on its energy's gradient, 6 runs (103 atoms): 3,755 to 3,875 s each on 4 vCPUs (AMD EPYC).", "r²SCAN relaxation of the glass in our DFT code, 6 runs (103 atoms): 94 to 370 s each on 16 vCPUs (AMD EPYC, Intel Xeon).", "levels of the glass in our DFT code, once with HSE06 and twice with dielectric-dependent PBE0, 6 runs (103 atoms): 201 to 324 s each on 16 vCPUs (AMD EPYC)."]}